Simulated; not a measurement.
{"film": "amorphous In–Zn oxide (In:Zn = 1:2)", "defect": "none", "method": "Plane-wave PAW DFT in VASP 6.6.1, with the potentials In_d, Ga_d_GW, Zn, O and H, at 450 eV, in a periodic amorphous cell of about 72 metal atoms, made self-consistent at the one k-point (¼, ¼, ¼). Each run begins with a rough one in PBEsol, which in a charged cell gives a BRMIX warning, as it starts from neutral atoms. Every run is a single point at a structure that r²SCAN relaxed in our DFT code, in a cell that a learned potential had quenched. r²SCAN and LAK are meta-GGAs, and HSE06 is a screened hybrid. A shift is a core electron's binding energy, as XPS sees it, less its element's mean in the perfect cell. An initial-state shift has no hole, and is that of the depth of r²SCAN's 1s level, for the metals too. A shift with the hole comes from the cost in total energy of taking an electron from one atom's O 1s, In 3d, Ga 2p or Zn 2p shell and out of the cell, while the valence electrons relax, without spin, and the atoms and the other core electrons are held. That cost less the 1s level's depth is set against its mean over eight O, or two atoms of that metal, drawn at random from the perfect cell, and the difference is added to the initial-state shift. So a cell's drawn atoms of one element have the same mean shift in every method, and the methods' agreement on the metals is partly by construction. The crystals were relaxed in r²SCAN in VASP, and then run likewise. In, Ga and Zn count as bonded to O within 2.65, 2.35 and 2.5 Å, and to H within 2.45, 2.2 and 2.25, and H to O within 1.3.", "film's_making": "The film is modelled by 7 cubic, periodic and stoichiometric cells of 156 atoms, with no surface and no hydrogen of their own. A learned potential cooled each from a melt, at 10 K/ps from 1,900 to 700 K, at no pressure. 1 more of this film's cells was dropped for beginning to crystallise. r²SCAN relaxed the cells to zero pressure, though a cube keeps a shear stress of about 1 GPa, and aged them: it put a vacancy (neutral, and +2) or a proton at each O, or a hydride beside each metal atom, relaxed, undid that and relaxed again, and kept any form that was over 0.04 eV lower with no O–O or metal–metal bond. A wider search can still find lower ones. A sputtered or ALD film isn't made so, and its structure may differ.", "known_errors": "An initial-state shift can have the wrong sign beside a defect: in our first 450 or so defects, r²SCAN's hole added 0.4 to 1.0 eV at a hydroxyl, and took 0.3 to 1.0 eV from a metal with trapped electrons, 0.2 ± 0.1 from a hydride's metal and 0.1 ± 0.2 from an O beside a vacancy. Beside a charged defect that was alone, with no free carriers, the shifts would be roughly 0.2 eV higher for each positive charge and lower for each negative one, which can be 100% of them, and that isn't added. The few drawn atoms leave the zero of the shifts with a hole unsure by about 0.04 eV, or 8% of a shift of 0.5 eV. In five defects' cells, a cutoff of 600 eV or four k-points moved r²SCAN's shifts by at most 0.01 eV, or 2% of their mean size. Between gases, such shifts were within about 5% of those of PySCF with all electrons, though each metal had only two or three gases. No larger cell was tried, and no second code has repeated a film.", "lab_check": "Against hydroxyls' measured O 1s shifts in eight crystalline hydroxides and oxyhydroxides, r²SCAN's were 14% (0.16 eV) off on average, mostly too small, which passes our bar of 25%. LAK's and HSE06's were 12% off. In amorphous InGaZnO₄, ZnGa₂O₄ and ZnAl₂O₄, seven separations of O 1s from a metal's line, less the same in that metal's own oxide, were 92% (0.23 eV) off in r²SCAN, which misses that bar, though the sources themselves scatter by 0.1 to 0.3 eV. The shifts of metal–metal bonds in GaSe and InSe had the right sign and were 33% too small, but are too few for a test. No shift at a vacancy or a hydride was checked.", "series": "XPS shifts: perfect cells of amorphous In–Zn oxide (In:Zn = 1:2)", "cell": {"name": "cell 1", "atoms": "In24 Zn48 O84", "side_Å": 12.46, "film's_density_g/cm³": 6.17}, "atoms": [{"line": "In 3d of atom 5", "neighbours": "O at 2.09, 2.11, 2.12, 2.18 and 2.24 Å; nearest metal Zn at 2.83 Å", "initial-state_shift_in_r²SCAN_eV": -0.19, "shift_with_the_hole_eV": {"r²SCAN": -0.2, "LAK": -0.2, "HSE06": -0.22}}, {"line": "In 3d of atom 7", "neighbours": "O at 2.05, 2.12, 2.13, 2.15 and 2.17 Å; nearest metal Zn at 2.91 Å", "initial-state_shift_in_r²SCAN_eV": -0.12, "shift_with_the_hole_eV": {"r²SCAN": -0.11, "LAK": -0.11, "HSE06": -0.1}}, {"line": "Zn 2p of atom 53", "neighbours": "O at 1.95, 1.99, 2.06 and 2.09 Å; nearest metal Zn at 2.89 Å", "initial-state_shift_in_r²SCAN_eV": 0.4, "shift_with_the_hole_eV": {"r²SCAN": 0.35, "LAK": 0.36, "HSE06": 0.36}}, {"line": "Zn 2p of atom 54", "neighbours": "O at 1.96, 1.99, 2.01 and 2.09 Å; nearest metal Zn at 3.03 Å", "initial-state_shift_in_r²SCAN_eV": 0.04, "shift_with_the_hole_eV": {"r²SCAN": 0.08, "LAK": 0.07, "HSE06": 0.07}}, {"line": "O 1s of atom 75", "neighbours_(and_how_many_O_each_metal_has)": "Zn at 1.93 Å (4 O), Zn at 1.96 Å (4 O), In at 2.22 Å (6 O), In at 2.32 Å (5 O)", "initial-state_shift_in_r²SCAN_eV": 0.09, "shift_with_the_hole_eV": {"r²SCAN": 0.11, "LAK": 0.11, "HSE06": 0.1}}, {"line": "O 1s of atom 83", "neighbours_(and_how_many_O_each_metal_has)": "Zn at 1.90 Å (4 O), Zn at 2.01 Å (5 O), In at 2.10 Å (5 O)", "initial-state_shift_in_r²SCAN_eV": -0.4, "shift_with_the_hole_eV": {"r²SCAN": -0.41, "LAK": -0.42, "HSE06": -0.43}}, {"line": "O 1s of atom 110", "neighbours_(and_how_many_O_each_metal_has)": "Zn at 1.91 Å (4 O), Zn at 1.96 Å (4 O), Zn at 2.00 Å (4 O), In at 2.18 Å (5 O)", "initial-state_shift_in_r²SCAN_eV": -0.29, "shift_with_the_hole_eV": {"r²SCAN": -0.1, "LAK": -0.14, "HSE06": -0.13}}, {"line": "O 1s of atom 122", "neighbours_(and_how_many_O_each_metal_has)": "Zn at 2.00 Å (4 O), In at 2.09 Å (5 O), In at 2.21 Å (6 O), Zn at 2.33 Å (5 O)", "initial-state_shift_in_r²SCAN_eV": -0.23, "shift_with_the_hole_eV": {"r²SCAN": -0.31, "LAK": -0.31, "HSE06": -0.3}}, {"line": "O 1s of atom 125", "neighbours_(and_how_many_O_each_metal_has)": "Zn at 1.99 Å (4 O), In at 2.09 Å (5 O), In at 2.18 Å (6 O)", "initial-state_shift_in_r²SCAN_eV": -0.34, "shift_with_the_hole_eV": {"r²SCAN": -0.4, "LAK": -0.39, "HSE06": -0.41}}, {"line": "O 1s of atom 135", "neighbours_(and_how_many_O_each_metal_has)": "Zn at 2.03 Å (4 O), Zn at 2.06 Å (4 O), Zn at 2.11 Å (5 O), In at 2.38 Å (6 O)", "initial-state_shift_in_r²SCAN_eV": 0.26, "shift_with_the_hole_eV": {"r²SCAN": 0.07, "LAK": 0.11, "HSE06": 0.08}}, {"line": "O 1s of atom 138", "neighbours_(and_how_many_O_each_metal_has)": "Zn at 1.97 Å (4 O), Zn at 1.98 Å (4 O), Zn at 2.00 Å (4 O), Zn at 2.02 Å (4 O)", "initial-state_shift_in_r²SCAN_eV": 0.4, "shift_with_the_hole_eV": {"r²SCAN": 0.49, "LAK": 0.48, "HSE06": 0.49}}, {"line": "O 1s of atom 146", "neighbours_(and_how_many_O_each_metal_has)": "Zn at 1.99 Å (4 O), In at 2.14 Å (6 O), In at 2.17 Å (6 O), In at 2.17 Å (5 O)", "initial-state_shift_in_r²SCAN_eV": 0.19, "shift_with_the_hole_eV": {"r²SCAN": 0.24, "LAK": 0.25, "HSE06": 0.27}}], "initial-state_shifts_of_all_its_atoms_in_r²SCAN_eV": {"In": {"atoms": 24, "standard_deviation": 0.22, "least": -0.38, "most": 0.43, "mean_by_neighbours,_where_three_or_more_have_them": {"the 13 with 5 O": 0.05, "the 11 with 6 O": -0.06}}, "Zn": {"atoms": 48, "standard_deviation": 0.26, "least": -0.7, "most": 0.69, "mean_by_neighbours,_where_three_or_more_have_them": {"the 39 with 4 O": 0.03, "the 8 with 5 O": -0.19}}, "O": {"atoms": 84, "standard_deviation": 0.29, "least": -0.62, "most": 0.64, "mean_by_neighbours,_where_three_or_more_have_them": {"the 5 with In2Zn": -0.35, "the 22 with In2Zn2": -0.03, "the 10 with In3Zn": -0.01, "the 4 with InZn2": -0.37, "the 32 with InZn3": 0.06, "the 7 with Zn4": 0.19}}}, "mean_binding_energy_of_O_1s_less_a_metal_line's,_less_the_same_in_its_crystalline_oxide_eV": {"In 3d, against In₂O₃": {"r²SCAN": -0.07, "LAK": -0.07, "HSE06": -0.11}, "Zn 2p, against ZnO": {"r²SCAN": -0.59, "LAK": -0.62, "HSE06": -0.6}}, "mean_seconds_for_one_hole_on_16_vCPUs,_with_the_last_two_starting_from_r²SCAN's_orbitals": {"the start in PBEsol": 215, "r²SCAN": 366, "LAK": 392, "HSE06": 2173}, "run_times": ["r²SCAN ground state, with core levels and field gradients, in VASP (156 atoms): 585 s on 16 vCPUs (AMD EPYC).", "single points with a core hole in r²SCAN, then LAK, then HSE06, in VASP, 12 runs (156 atoms): 2,006 to 3,778 s each on 16 vCPUs (AMD EPYC, Intel Xeon).", "LAK ground state, with core levels and field gradients, in VASP (156 atoms): 831 s on 16 vCPUs (AMD EPYC).", "HSE06 ground state, with core levels and field gradients, in VASP (156 atoms): 1,987 s on 16 vCPUs (Intel Xeon)."]}